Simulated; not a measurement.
{"formula": "C16H48Si8", "space_group": "P-1", "property": "band gap under pressure", "method": {"name": "r²SCAN+rVV10, from cells of slightly less and more volume with the shape and atoms relaxed, at 0 K", "program": "dft", "known_error": "In our tests of r²SCAN on nine mostly stiff crystals without moments, the gap's dE/d ln V was on average 1.0 eV from the measured one and its dE/dP 7 meV per GPa, though a soft crystal's error per GPa can be many times that."}, "notes": ["Its molecules, chains or layers are only weakly bound to one another, so the modulus, and any slope per GPa, is rough.", "The remaining notes are on the crystal's structure and ground state.", "In a crystal of molecules, the gap in r²SCAN+rVV10 was typically 35 to 45% narrower than by G₀W₀ in our tests."], "caution": "Some of these results are doubtful; see the notes after them.", "values": {"gap_slope_with_pressure_meV_per_GPa": 8.2, "gap_slope_with_log_volume_eV": -0.07, "least_direct_gap_slope_with_log_volume_eV": -0.38, "hydrostatic_bulk_modulus_GPa": 7.9}, "structure": {"cell": {"a": 9.045, "b": 9.031, "c": 9.686, "alpha": 77.37, "beta": 84.72, "gamma": 65.63}, "sites": [["Si", "2i", -0.0038, 0.1565, 0.0662], ["Si", "2i", 0.0476, 0.8748, 0.1619], ["Si", "2i", 0.1454, 0.1707, 0.6748], ["Si", "2i", 0.3128, 0.7001, 0.2421], ["C", "2i", 0.1061, 0.1609, 0.4906], ["C", "2i", 0.1899, 0.6939, 0.8564], ["C", "2i", 0.1298, 0.3856, 0.6723], ["C", "2i", 0.1666, 0.2226, 0.0776], ["C", "2i", 0.3497, 0.4765, 0.2565], ["C", "2i", 0.3558, 0.7263, 0.4197], ["C", "2i", 0.3591, 0.0161, 0.7203], ["C", "2i", 0.4647, 0.7481, 0.1155], ["H", "2i", -0.0088, 0.2592, 0.4489], ["H", "2i", 0.0099, 0.4784, 0.6363], ["H", "2i", 0.104, 0.0421, 0.4858], ["H", "2i", 0.1695, 0.6976, 0.7459], ["H", "2i", 0.2196, 0.567, 0.9148], ["H", "2i", 0.1248, 0.3565, 0.0379], ["H", "2i", 0.1482, 0.4006, 0.7773], ["H", "2i", 0.203, 0.1762, 0.4202], ["H", "2i", 0.2706, 0.4391, 0.3353], ["H", "2i", 0.205, 0.1968, 0.1871], ["H", "2i", 0.28, 0.6919, 0.5039], ["H", "2i", 0.2952, 0.7222, 0.8606], ["H", "2i", 0.2203, 0.4136, 0.6009], ["H", "2i", 0.3299, 0.4514, 0.1559], ["H", "2i", 0.2727, 0.1613, 0.0156], ["H", "2i", 0.3373, 0.854, 0.418], ["H", "2i", 0.3795, 0.8967, 0.6956], ["H", "2i", 0.3893, 0.9945, 0.8316], ["H", "2i", 0.4753, 0.3973, 0.2887], ["H", "2i", 0.4643, 0.7175, 0.0126], ["H", "2i", 0.4134, 0.3237, 0.8401], ["H", "2i", 0.4827, 0.6468, 0.4476], ["H", "2i", 0.4444, 0.0608, 0.6567], ["H", "2i", 0.4419, 0.8793, 0.0986]], "relaxed_in": "r²SCAN+rVV10", "starting_structure": "a measured one from the Crystallography Open Database"}, "ground_state": {"method": "r²SCAN+rVV10", "program": "dft", "energy_above_hull_meV_per_atom": 57, "band_gap_eV": 3.76, "magnetic_order": "none"}, "notes_on_the_results": {"notes": ["With 2% less and more volume (steps of 0.02 in ln V), and the shape and atoms relaxed, the pressure changes by +0.17 and −0.14 GPa, which is a bulk modulus of 7.9 GPa. Each 1% of volume changes a by 0.29%, b by 0.41% and c by 0.43%, and the angles too.", "The r²SCAN+rVV10 gap changes by +2 meV when squeezed and by 0 meV when stretched, so dE/d ln V is −0.07 eV and dE/dP is 8.2 meV per GPa. The two sides differ, so that slope is rough.", "The least direct gap changes by +9 meV when squeezed and by −6 meV when stretched, so its dE/d ln V is −0.38 eV and its dE/dP is 47.9 meV per GPa.", "A slope of under 1 eV in the volume is within the method's error, so even its sign is unsure.", "The remaining notes are on the crystal's structure and ground state.", "The crystal's relaxation moved far from the starting structure.", "Its volume ends 6% smaller than in the measured structure from which it began. The calculation leaves out thermal and zero-point expansion."]}, "run_times": {"this_property": ["r²SCAN+rVV10 relaxation in a fixed cell, 11 runs (72 atoms, 4×4×4 k-mesh): from 27 s (3 steps) to 1.9 min (6 steps) on 16 vCPUs, summing to 12 min.", "r²SCAN+rVV10 single point with band energies, 3 runs (72 atoms, 18 k-points, bands at 64 k-points): 16 to 38 s each on 16 vCPUs, summing to 84 s.", "Together these used 3.6 vCPU-hours."]}}